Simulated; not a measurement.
{"formula": "C14H8Se2", "space_group": "P2_1/c", "property": "Bader charges", "method": {"name": "r²SCAN+rVV10, with Bader's analysis of the density", "program": "our DFT code", "known_error": "In our tests on over 100 crystals, our DFT code's and VASP's mean charges of an element differed by 0.01 e in the median, and by about 0.3 e at most, in perchlorates, where our DFT code's match a calculation with all the electrons."}, "notes": ["Sites are numbered by element in the order of the structure's list, and are given only where an element's atoms differ by 0.05 e or more.", "A Bader charge is not an oxidation state: in a salt it's usually smaller, and in an alloy it also counts how the atoms share the space.", "Our own script averages the atoms' charges, and gives any maximum of the density on a bond between two like atoms of a non-metal or metalloid to those atoms.", "The remaining notes are on the crystal's structure and ground state.", "In a crystal of molecules, the gap in r²SCAN+rVV10 was typically 35 to 45% narrower than by G₀W₀ in our tests."], "values": {"mean_charges_e": {"C": -0.09, "H": 0.05, "Se": 0.42}, "charges_of_unlike_sites_e": {"C1": -0.25, "C2": 0.03, "C3": -0.28, "C4": -0.03, "C5": -0.01, "C6": -0.04, "C7": -0.05}, "mean_basin_volumes_Å3": {"C": 11.4, "H": 7.0, "Se": 27.7}}, "structure": {"cell": {"a": 11.854, "b": 5.98, "c": 8.134, "beta": 108.32}, "sites": [["C", "4e", 0.0267, 0.0902, 0.4751], ["C", "4e", 0.1533, 0.0872, 0.523], ["C", "4e", 0.2024, 0.6068, 0.1188], ["C", "4e", 0.2302, 0.2408, 0.483], ["C", "4e", 0.3239, 0.6474, 0.1734], ["C", "4e", 0.3513, 0.199, 0.5358], ["C", "4e", 0.398, 0.0058, 0.6305], ["H", "4e", 0.1944, 0.1097, 0.9095], ["H", "4e", 0.3595, 0.7031, 0.7468], ["H", "4e", 0.4102, 0.1834, 0.0022], ["H", "4e", 0.4927, 0.5271, 0.1696], ["Se", "4e", 0.0855, 0.7027, 0.6544]], "relaxed_in": "r²SCAN+rVV10", "starting_structure": "a measured one from the Crystallography Open Database"}, "ground_state": {"method": "r²SCAN+rVV10", "program": "our DFT code", "energy_above_hull_meV_per_atom": 206, "magnetic_order": "none"}, "notes_on_the_results": {"notes": ["The remaining notes are on the crystal's structure and ground state.", "Its volume ends 6% smaller than in the measured structure from which it began. The calculation leaves out thermal and zero-point expansion."]}, "run_times": {"this_property": ["Our DFT code, r²SCAN+rVV10 single point with Bader charges (48 atoms, 80 k-points): 34 s on 16 vCPUs (Intel Xeon)."]}}